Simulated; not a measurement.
{"fragment": "Ru(C2H4)Cl(CO)3", "formula": "RuC5H4O3Cl", "face": "Ru(0001)", "about": "Part of a network of reactions for the thermal atomic layer deposition of Ru on itself. The slab was cut from the crystal at rev-vdW-DF2's lattice (a = 2.711, c = 4.276 Å), and is 6.4 Å thick, with its lowest 50% of atoms held. In rev-vdW-DF2's tests of this slab with Cl, CO and an adatom, a finer k-mesh than the energies' moved an energy of adsorption by up to 0.01 eV (0.5%), a wider cell (where the site was the same) by 0.01 eV (0.6%), and more held layers by 0.07 eV (3.3%), where the percentages are of those energies' mean size.", "method": "Plane-wave PAW DFT. rev-vdW-DF2 made the structures and vibrations, from starts that learned potentials proposed, and r²SCAN+rVV10, optB88-vdW and RPBE are single points on those structures. optB88-vdW is close kin to rev-vdW-DF2, so their agreement shows little, and RPBE has no dispersion, so it binds large fragments too weakly. A star marks what is adsorbed. Each fragment is alone in its cell on a clean face, where a film that grows is crowded and rough. Energies are electronic, with no zero-point energy unless they say so. The slab is Ru100, with its lowest 50 atoms held, in a cell of 1.59 nm² by 25 Å, with a dipole correction. Its k-mesh is 2×2 shifted for structures and 3×3 shifted for energies, which are extrapolated from a Gaussian smearing of 0.2 eV. Each energy had a search for lower electronic states. rev-vdW-DF2's also tested for a magnet, and the other methods have spin only where it found one. Free molecules and solids were relaxed in rev-vdW-DF2 too, in cells and meshes of their own, and each method has one cutoff for them and the slab. Atoms count as bonded within 1.22 times the sum of their covalent radii plus 0.1 Å, and hollows of different stacking aren't told apart. Wavenumbers are with the slab held still, so by the reduced mass the stretch of a bond to one of its atoms is too low, by up to about half where that atom is much the lighter.", "search": "The learned potential PET-MAD relaxed 112 starts, which were made by docking it at random sites. It then tried 96 changes to the lowest. Another learned potential relaxed 144 more starts. DFT relaxed 4 of the proposed structures.", "known_errors": ["Against 9 binding energies of H, O and small molecules on Ru, Rh and Ir, derived from measurements, the mean absolute error was 0.33 eV (29% of the mean size) in rev-vdW-DF2, 0.49 (43%) in r²SCAN+rVV10, 0.33 (29%) in optB88-vdW and 0.29 (25%) in RPBE. In rev-vdW-DF2, all of them were too strong. RPBE's error is mostly that of NH₃ and two alkanes, which it binds too weakly or not at all. In rev-vdW-DF2, 7 differences between them of over 0.2 eV (0.61 on average) were 25% off, and 100% had the right sign. So rev-vdW-DF2 missed our pass mark (0.2 eV and 25%, with differences under 50% off and 85% right in sign). Trends between faces are barely tested. No measured case had a halogen, a precursor or a large ligand, or was on Mo or a compound.", "In all 26 whole reactions that were checked against tabulated enthalpies (of metal halides, carbonyls and RuO₄), all four methods put the way from the gaseous precursor to the film too far uphill, by a mean 1.6 to 1.9 eV a molecule (47% to 57% of the mean size). Their spread doesn't show this error, and how it's shared among the steps is unknown.", "A random 75 early fragments were searched again, about three times as hard and from another seed. In rev-vdW-DF2 that found a state over 0.1 eV lower (3% of a mean formation energy) in 6 of them, by at most 0.8 eV. The larger ones among them had had about 50 to 65 starts on PET-MAD, where later ones have 112."], "first_starts_that_became_something_else_on_PET-MAD": {"Ru(C2H4)(CO)3* + Cl*": 23, "Ru(C2H4)Cl(CO)2* + CO*": 13, "Ru(C2H4)(CO)2* + CO* + Cl*": 4, "RuCl(CO)3* + C2H4*": 2, "others": 4}, "formation_energy_eV": {"reaction": "Ru(solid) + 5 CH4(g) + 3 H2O(g) + HCl(g) → Ru(C2H4)Cl(CO)3* + 11.5 H2(g)", "rev-vdW-DF2": 3.48, "r²SCAN+rVV10": 3.82, "optB88-vdW": 3.23, "RPBE": 6.23, "range": "3.00 eV, 72% of their mean size (0.59 eV without RPBE)", "signs": "agree"}, "in_rev-vdW-DF2": {"bonded": "Ru to 3 Ru; C to 2 Ru; O to 1 Ru; C to 3 Ru; C to 1 Ru; Cl to 1 Ru", "bonds_to_the_slab_Å": {"Ru1–Ru(s)": [2.66, 2.73, 2.74], "C8–Ru(s)": [2.02, 2.43], "O9–Ru(s)": [2.23], "C10–Ru(s)": [2.02, 2.08, 2.14], "C12–Ru(s)": [2.1], "Cl14–Ru(s)": [2.41]}, "own_bonds_Å": {"Ru1–C2": 2.32, "Ru1–C5": 2.28, "C2–C5": 1.38, "Ru1–C8": 1.97, "C8–O9": 1.24, "Ru1–O11": 2.33, "C10–O11": 1.24, "Ru1–C12": 2.0, "C12–O13": 1.19, "Ru1–Cl14": 2.57}, "bader_charge_e": -1.27, "bader_charges_e": {"Ru1": 0.7, "C2": -0.08, "C5": -0.1, "C8": 0.53, "O9": -1.1, "C10": 0.42, "O11": -1.07, "C12": 0.75, "O13": -1.1, "Cl14": -0.48}, "work_function_eV": {"clean": 5.29, "with_it": 5.16}, "d_band_centre_of_the_bonded_atoms_when_clean_eV": -1.46, "largest_move_of_a_slab_atom_Å": 0.15, "wavenumbers_cm-1": "59 63 75 104 112 127 140 156 166 167 180 205 238 247 267 278 304 366 375 383 389 405 407 451 471 561 608 806 946 959 984 1194 1265 1421 1452 1467 1524 1759 3045 3053 3126 3148", "poses_and_their_eV_above_it_on_the_structures_mesh": [["Ru to 3 Ru; C to 2 Ru; O to 1 Ru; C to 3 Ru; C to 1 Ru; Cl to 1 Ru", 0.0], ["Ru to 3 Ru; C to 1 Ru (×2); C to 3 Ru; Cl to 1 Ru", 0.03], ["Ru to 3 Ru; C to 2 Ru; O to 1 Ru; C to 3 Ru; Cl to 2 Ru", 0.13]], "structure_Å": "Ru1 0.00 0.00 2.25; C2 1.06 -0.10 4.32; H3 1.70 0.78 4.38; H4 1.56 -1.07 4.35; C5 -0.30 0.01 4.51; H6 -0.92 -0.88 4.70; H7 -0.76 0.97 4.73; C8 1.88 0.31 1.77; O9 2.84 0.99 2.15; C10 -2.60 0.03 1.36; O11 -2.31 0.11 2.56; C12 -0.11 2.00 2.21; O13 -0.21 2.92 2.94; Cl14 -0.10 -2.57 2.40; Ru(s) -1.21 -0.70 -0.01; Ru(s) 1.49 -0.70 0.06; Ru(s) 0.10 1.71 0.13; Ru(s) 2.89 1.67 0.03; Ru(s) -3.98 -0.71 0.07; Ru(s) -2.62 1.71 0.05; Ru(s) 0.12 -3.03 0.04"}, "doubts": ["Some of these results are doubtful; see the notes after them."], "notes_on_the_results": {"doubts": ["It has a ligand that touches its Ru only by another atom than the usual C, which is 2.75 Å away.", "In DFT 1 of its 4 starts didn't stay whole, and the lowest of those became Ru(C2H4)(CO)3* + Cl*, so this minimum may be a high and short-lived one, whose energy is no guide to how strongly the face binds it."]}, "run_times": ["a search for a fragment's poses with the learned potential PET-MAD (114 atoms): 998 s on 16 vCPUs (AMD EPYC).", "relaxations with a learned potential, and not DFT (114 atoms): 33 s on one shared H100.", "rev-vdW-DF2 relaxation of a slab, 5 runs (100 to 114 atoms): 82 to 1,514 s each on 16 vCPUs (AMD EPYC, Intel Xeon).", "rev-vdW-DF2 single point on a slab, with a search for lower electronic states, 4 runs (100 to 114 atoms): 47 to 2,840 s each on 16 vCPUs (AMD EPYC, Intel Xeon).", "r²SCAN+rVV10 single point on a slab, with a search for lower electronic states, 2 runs (100 to 114 atoms): 266 to 307 s each on 16 vCPUs (AMD EPYC).", "optB88-vdW single point on a slab, with a search for lower electronic states, 2 runs (100 to 114 atoms): 78 to 116 s each on 16 vCPUs (AMD EPYC).", "RPBE single point on a slab, with a search for lower electronic states, 2 runs (100 to 114 atoms): 54 to 132 s each on 16 vCPUs (AMD EPYC, Intel Xeon).", "rev-vdW-DF2 force constants of an adsorbate by finite differences in the DFT code, 3 runs (114 atoms): 1,025 to 1,500 s each on 16 vCPUs (AMD EPYC, Intel Xeon)."]}